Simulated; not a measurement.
{"title": "Diffusion of In through V₂AlC, by Al vacancies", "series": ["Guests in V₂AlC, on the Al site", "In in conducting carbides, on a metal's site"], "method": "Plane-wave PAW DFT in our DFT code, in a neutral periodic cell of the ideal crystal, of fixed size, at 0 K, with no zero-point energy or spin–orbit coupling. The learned potential PET-OMat-S 1.0 proposed starting structures, and gives none of the values. r²SCAN relaxed them with quicker settings: a 2×2×2 k-mesh, a smearing of 0.2 eV, coarser grids, larger cores for a host's late metals, and plane waves that fade out around 390 eV. r²SCAN's energies are single points at those structures, on a 6×6×5 mesh (interpolated from a coarser one) with that cutoff at 390 eV and a search for lower electronic and magnetic states, and are extrapolated from a smearing of 0.1 eV to none. PBEsol, RPBE and optB86b-vdW gave single points on the coarse mesh, with spin only where r²SCAN has moments and with those structures stretched to each one's own lattice, and take r²SCAN's correction for the mesh.", "search": "The potential found 8 forms and tried 38 paths between them. r²SCAN then made 11 relaxations, screened the saddles that could matter by single points, and made 5 climbing-image elastic bands, from bent starts. No saddle's vibrations were calculated. The search allows one vacancy, within 5.7 Å of the guest, and at most one host atom on a wrong site, so it leaves out clusters of vacancies. This is diffusion through the perfect lattice, while in a real film grain boundaries are often much faster.", "definitions": "The migration barrier is the highest saddle of the lowest path found on which the guest can travel without end, over the defect's lowest form. The pair has to travel as a whole, so the vacancy must also get round the guest, or leave it and come back. A binding energy is positive where the two attract. The activation energies are the highest saddle over the lone guest on its site, with and without the cost of making the vacancy, and hold at low temperature while few guests are paired. But where a vacancy costs less than the binding energy, most guests on these sites are paired in equilibrium, so the one with equilibrium vacancies counts from the pair, and equals the migration barrier. Clusters aren't allowed for. A guest that prefers another sort of site has to pay that difference too. A removed host atom joins its own pure element (body-centred cubic V; face-centred cubic Al; diamond), so energies for different sites aren't for one equilibrium. A relaxation volume is by how much the defect would swell the crystal at a fixed shape (which the bulk modulus also assumes), and directions are on the conventional cell's three axes.", "known_errors": "Against measurements, the main method's activation energies with equilibrium vacancies, taken at a pure element's chemical potential or midway between the two and not at these records' narrower limits, were 51% off on average (2.25 eV, and at worst 101% too high, for Mo in MoSi₂) for 10 cases in TiC, ZrC, NbC, NiAl, MoSi₂, TiSi₂, CoSi₂ and TiN, and 9 were too high. That misses our mark for the values. The other functionals erred alike. The cell's size and the search's limits explain a part. The rest, which wasn't tested, is probably that real samples are off stoichiometry, and diffuse by clusters of defects or along boundaries. So diffusion in a real film may be many decades faster. The barrier wasn't checked apart from the other terms. In tests, a final mesh 1.6 times as dense moved 9 barriers by 0.01 eV on average (0.4% of their size, and 0.03 eV at most), and 21 vacancies' formation energies by 0.03 eV on average (1.4% of their size, and 0.13 eV at most). Cells of twice the size moved 14 barriers by 0.09 eV on average (3.0% of their size, and 0.39 eV at most), and 12 vacancies' formation energies by 0.07 eV on average (2.3% of their size, and 0.29 eV at most). VASP in our DFT code's place moved 7 barriers by 0.01 eV on average (0.3% of their size, and 0.02 eV at most), and 4 vacancies' formation energies by 0.01 eV on average (0.3% of their size, and 0.02 eV at most). The search can miss a lower path or form. Of 53 routes that a test searched again, twice as hard and with other potentials, 4 ended with a saddle or a resting form over 0.1 eV lower, and 2 with one that much higher, by up to 23% of the barrier. Binding energies are less sure in proportion. The denser mesh moved 7 of them by 0.03 eV on average (9% of their size, and 0.06 eV at most), and the larger cells moved 10 by 0.04 eV (10%, and 0.14 eV at most).", "host": {"name": "V₂AlC", "structure": "layered MAX phase", "space_group": "P6_3/mmc (194)", "r²SCAN lattice constants, Å": [2.886, 2.886, 13.119], "r²SCAN bulk modulus, GPa": 185, "supercell": "128 sites, at least 11.54 Å from their images", "formation energy, eV per atom": {"r²SCAN": -0.62, "PBEsol": -0.58, "RPBE": -0.56, "optB86b-vdW": -0.57}}, "values": {"migration barrier, eV": {"r²SCAN": 0.83, "PBEsol": 0.78, "RPBE": 0.74, "optB86b-vdW": 0.74}, "vacancy's formation energy, eV": {"against pure Al": {"r²SCAN": 2.98, "PBEsol": 2.94, "RPBE": 2.66, "optB86b-vdW": 2.86}}, "activation energy with equilibrium vacancies, eV": {"against pure Al": {"r²SCAN": 3.62, "PBEsol": 3.56, "RPBE": 3.22, "optB86b-vdW": 3.44}}, "binding energy of the lowest pair, eV": {"r²SCAN": 0.19, "PBEsol": 0.17, "RPBE": 0.18, "optB86b-vdW": 0.17}, "activation energy at a fixed concentration of vacancies, eV": {"r²SCAN": 0.64, "PBEsol": 0.61, "RPBE": 0.56, "optB86b-vdW": 0.58}, "r²SCAN binding energy of a pair 5.0 Å apart, partly with the quicker settings, eV": 0.03, "the path's highest hop that moves the guest": {"in which": "the guest moves 2.56 Å", "its top over the lowest pair, eV": {"r²SCAN": 0.64, "PBEsol": 0.63, "RPBE": 0.57, "optB86b-vdW": 0.6}}, "directions": "That barrier is for travel within the (0 0 1) plane or any equivalent. No way in all three dimensions was established. A vacancy that goes further than 5.7 Å from the guest wasn't tried, and might open more directions at that barrier.", "agreement": "r²SCAN, PBEsol, RPBE and optB86b-vdW put the migration barrier from 0.74 to 0.83 eV, a spread of 11% of r²SCAN's value."}, "rates": {"about": "Each is log₁₀ of a rate in s⁻¹, as ν exp(−E/kT) with that functional's energy. ν is 4.5 THz, the frequency in a sine-shaped well of the limiting hop's r²SCAN height, length and mass. That leaves out the entropy and the number of equivalent hops, which can add two or more decades, and an error of 0.1 eV is 0.75 decades at 400 °C.", "one pair's passages over the highest saddle": {"100 °C": {"r²SCAN": 1.4, "PBEsol": 2.1, "RPBE": 2.7, "optB86b-vdW": 2.6}, "400 °C": {"r²SCAN": 6.4, "PBEsol": 6.8, "RPBE": 7.1, "optB86b-vdW": 7.1}, "800 °C": {"r²SCAN": 8.7, "PBEsol": 9.0, "RPBE": 9.2, "optB86b-vdW": 9.2}}}, "the lowest form, in r²SCAN": {"form": "The guest is on a site of Al, 0.16 Å from its centre. Empty site: Al (2.7 Å from the guest).", "guest's nearest atoms' distances, Å": {"V": [2.71, 2.71, 2.76, 2.76, 2.84, 2.84], "Al": [2.84, 2.85, 2.98, 3.0, 3.07]}, "guest's moment, μB": 0.0, "relaxation volume, Å³": 4.5, "atoms around the guest (x y z from it, Å)": "V 1.30 0.86 -2.22; V 1.30 0.86 2.22; V -0.16 -1.68 -2.18; V -0.16 -1.68 2.18; Al 1.34 2.50 0.00; V -1.62 0.85 -2.17; V -1.62 0.85 2.17; Al 1.34 -2.52 0.00; Al -1.61 -2.51 0.00; Al -1.62 2.53 0.00; Al -3.07 0.01 0.00"}, "the highest saddle, in r²SCAN": {"on a hop in which": "an atom of Al moves 2.7 Å", "that atom's nearest atoms' distances, Å": {"Al": [2.48, 2.69], "V": [2.53, 2.53, 2.9, 2.9, 2.91, 2.92]}, "guest's nearest atoms' distances, Å": {"V": [2.71, 2.71, 2.77, 2.77, 2.84, 2.84], "Al": [2.85, 2.89, 2.98, 2.99, 3.0]}, "guest's moment, μB": 0.0, "relaxation volume, Å³": 6.5, "atoms around the guest (x y z from it, Å)": "V 1.31 0.86 2.21; V 1.32 0.86 -2.21; V -0.15 -1.68 -2.19; V -0.15 -1.68 2.19; V -1.60 0.86 2.18; V -1.60 0.86 -2.18; Al 1.34 2.51 0.00; Al 1.41 -2.52 0.00; Al -1.59 -2.52 0.00; Al -2.99 0.02 0.00; Al -1.60 2.54 0.00"}, "path": {"about": "Energies here are r²SCAN's with the quicker settings, over form A, which is the lowest with the final ones. These hops can be repeated without end, and each round advances the guest by 2.5 Å along [2 1 0] on average.", "forms": {"A": {"energy, eV": 0.0, "form": "The guest is on a site of Al, 0.16 Å from its centre. Empty site: Al (2.7 Å from the guest)."}, "B": {"energy, eV": 0.16, "form": "The guest is on a site of Al, 0.01 Å from its centre. Empty site: Al (5.0 Å from the guest)."}}, "hops": [{"from": "A", "to": "B", "in which": "an atom of Al moves 2.7 Å", "top, eV": 0.83}, {"from": "B", "to": "A", "in which": "an atom of Al moves 2.7 Å", "top, eV": 0.83}, {"from": "A", "to": "A", "in which": "an atom of Al moves 2.81 Å", "top, eV": 0.81}, {"from": "A", "to": "A", "in which": "the guest moves 2.56 Å", "top, eV": 0.64}]}, "run_times": ["r²SCAN relaxation of the perfect supercell, in our DFT code (128 atoms): 65 s on 16 vCPUs (AMD EPYC).", "r²SCAN single points at the full cutoff, on the fine mesh with a search for lower electronic states, and on the coarse mesh, in our DFT code, 2 runs (127 to 128 atoms): 809 to 1,558 s each on 16 vCPUs (AMD EPYC).", "single points in PBEsol, RPBE, optB86b-vdW, in our DFT code, 2 runs (127 to 128 atoms): 161 to 207 s each on 8 vCPUs (AMD EPYC).", "relaxations of a reference crystal or molecule in each functional, in our DFT code, 10 runs (1 to 8 atoms): 4 to 51 s each on 8 vCPUs (AMD EPYC, Intel Xeon).", "a search for forms and paths with the learned potential PET-OMat-S 1.0, which only proposes structures (127 atoms): 472 s on 8 vCPUs (AMD EPYC).", "a stretch of the search for the lowest path, which is many r²SCAN relaxations and elastic bands, in our DFT code (127 atoms): 129 s on one H100.", "r²SCAN single points at the full cutoff, on the fine mesh with a search for lower electronic states, and on the coarse mesh, in our DFT code, 5 runs (127 to 128 atoms): 33 to 59 s each on one H100.", "single points in PBEsol, RPBE, optB86b-vdW, in our DFT code, 2 runs (127 to 128 atoms): 14 to 24 s each on one H100.", "a search for single sites' forms with the learned potential PET-OMat-S 1.0, which only proposes structures, 2 runs (127 to 128 atoms): 53 to 288 s each on 4 vCPUs (AMD EPYC).", "r²SCAN relaxations of one site, in our DFT code, 2 runs (127 to 128 atoms): 115 to 174 s each on 8 vCPUs (AMD EPYC, AMD EPYC 9755)."]}